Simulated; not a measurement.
{"formula": "NaYTiO4", "space_group": "Pbcm", "property": "effective masses", "method": {"name": "r²SCAN without spin–orbit coupling or phonons, as the bare bands' conductivity masses, averaged over each edge's carriers at 300 K", "program": "The DFT code and BoltzTraP2 26.3.1", "known_error": "In our tests against HSE06 with spin–orbit coupling, r²SCAN's mean masses were 8% off for the electrons of 12 semiconductors and 13% off for the holes of nine, which were mostly too light."}, "notes": ["A carrier's mass is the harmonic mean over directions.", "The distance to the next band is the least at one k-point, among the states within 0.1 eV of the edge.", "Values are capped at 50 mₑ. A heavier mass is only rough, and the interpolation's noise can make it far too light.", "The remaining notes are on the crystal's structure and ground state.", "The gap in r²SCAN is typically 20 to 30% too narrow, by our tests."], "values": {"electron_mass_mₑ": 0.94, "electron_masses_by_direction_mₑ": {"along c": 0.61, "along b": 0.65, "along a": "over 50"}, "electron_density_of_states_mass_mₑ": 2.2, "effective_density_of_conduction_states_at_300_K_per_cm3": 8e+19, "conduction_bottom_at": "Γ", "distance_to_the_next_conduction_band_eV": 0.01, "hole_mass_mₑ": 1.6, "hole_masses_by_direction_mₑ": {"along c": 0.69, "along b": 2.4, "along a": "over 50"}, "hole_density_of_states_mass_mₑ": 2.5, "effective_density_of_valence_states_at_300_K_per_cm3": 1e+20, "valence_top_at": "Γ", "distance_to_the_next_valence_band_eV": 0.04}, "structure": {"cell": {"a": 12.363, "b": 5.375, "c": 5.243}, "sites": [["Na", "4d", 0.0865, 0.0033, 0.25], ["Y", "4d", 0.3937, 0.0248, 0.25], ["Ti", "4d", 0.2366, 0.5089, 0.25], ["O", "4c", 0.2566, 0.25, 0], ["O", "4c", 0.7113, 0.25, 0], ["O", "4d", 0.0969, 0.5482, 0.25], ["O", "4d", 0.4355, 0.4305, 0.25]], "relaxed_in": "r²SCAN", "starting_structure": "a calculated one from the Materials Project"}, "ground_state": {"method": "r²SCAN", "program": "dft", "energy_above_hull_meV_per_atom": 21, "magnetic_order": "none"}, "notes_on_the_results": {"notes": ["Electrons, whose edge lies at Γ: 0.61 mₑ along c, 0.65 along b and 2700 along a, with a harmonic mean of 0.94. Their density-of-states mass, with all bands and valleys, is 2.16 mₑ. At the edge's own wavevector, the next band lies 0.02 eV higher. Among the states within 0.1 eV of the edge, that vertical distance falls to about 0.01 eV.", "Holes, whose edge lies at Γ: 0.69 mₑ along c, 2.42 along b and over 470 along a, with a harmonic mean of 1.61. Their density-of-states mass, with all bands and valleys, is 2.51 mₑ. At the edge's own wavevector, the next band lies 0.14 eV lower. Among the states within 0.1 eV of the edge, that vertical distance falls to about 0.04 eV."]}, "run_times": {"this_property": ["r²SCAN single point with band energies, 5 runs (28 atoms, 36 k-points): from 15 s (bands at 40 k-points) to 32 s (bands at 320 k-points) on 16 vCPUs (AMD EPYC), summing to 2.1 min.", "BoltzTraP2, band interpolation and Boltzmann transport (28 atoms, 11 bands, 410 irreducible k-points): 5 s on 4 vCPUs (AMD EPYC).", "Together these used 34 vCPU-minutes."]}}